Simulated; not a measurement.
{"material": "amorphous Hf₆₅Sc₃₅ oxynitride with 50% N", "nominal_atomic_percent": {"Hf": 26.42, "N": 29.67, "O": 29.67, "Sc": 14.23}, "how_its_cells_were_made": "The learned potential PET-MAD-S 1.6 cooled 6 melts of about 101 atoms (starting temperature 4400 to 4500 K) at 97 to 290 K/ps, with its pressure corrected to DFT's, to 45% of their starting temperature, and then to 300 K in a few ps. VASP, in r²SCAN+rVV10 without spin, then relaxed each glass's atoms and volume at 0 K. Springs kept the hot anions from pairing. So fast a quench leaves more disorder than a real glass has, and the composition may really crystallise or unmix.", "cell": "Number 6 of 6. One cell's values scatter about the glass's.", "atoms_in_the_cell": {"Hf": 27, "N": 31, "O": 30, "Sc": 15}, "structure": {"method": "A learned potential's quench, last relaxed in r²SCAN+rVV10 by our DFT code.", "cubic_cell_side_angstrom": 10.857, "positions_angstrom": {"Hf": [[0.69, 3.62, 5.18], [3.67, 9.3, 6.6], [0.7, 2.06, 10.04], [2.92, 8.48, 3.0], [4.77, 5.86, 1.78], [8.66, 2.79, 8.86], [6.62, 0.08, 6.69], [0.0, 6.81, 3.53], [3.21, 6.09, 5.34], [3.91, 3.24, 4.5], [6.2, 3.21, 6.68], [1.67, 6.78, 0.41], [6.42, 10.22, 1.61], [8.05, 5.27, 3.76], [3.73, 1.12, 1.28], [0.57, 9.86, 1.22], [8.79, 0.08, 10.59], [2.98, 1.76, 7.59], [5.88, 7.92, 4.14], [9.05, 4.94, 6.59], [7.23, 2.07, 3.77], [5.98, 6.24, 6.94], [4.59, 0.13, 4.08], [1.93, 3.7, 2.32], [6.23, 8.84, 9.57], [9.4, 7.69, 9.32], [0.3, 10.2, 8.32]], "N": [[8.88, 1.2, 4.42], [5.08, 10.5, 10.81], [2.5, 10.28, 1.16], [7.47, 1.98, 10.31], [0.57, 2.58, 3.48], [10.41, 9.45, 10.23], [2.89, 9.92, 4.71], [4.05, 3.99, 2.42], [5.68, 1.24, 2.37], [7.61, 1.79, 7.25], [4.17, 6.92, 3.68], [2.4, 2.26, 5.76], [7.25, 7.42, 8.29], [6.95, 10.42, 8.58], [4.81, 4.61, 5.78], [10.0, 5.19, 4.68], [9.98, 1.07, 8.83], [10.21, 3.34, 6.92], [0.92, 8.03, 2.09], [4.42, 7.4, 6.44], [2.49, 5.42, 9.98], [10.06, 6.25, 7.7], [7.32, 6.61, 5.35], [10.29, 3.66, 10.04], [7.38, 4.48, 7.92], [9.96, 8.77, 7.63], [7.78, 9.12, 0.12], [2.25, 4.56, 4.3], [4.9, 9.4, 2.81], [5.61, 1.7, 5.18], [8.28, 0.39, 1.87]], "O": [[6.54, 6.28, 2.71], [5.62, 4.6, 0.21], [2.08, 2.38, 0.75], [3.41, 7.23, 1.31], [0.02, 10.61, 3.12], [4.6, 2.28, 10.71], [7.47, 8.78, 2.99], [1.64, 7.33, 4.7], [7.79, 3.58, 2.41], [8.36, 6.15, 10.66], [4.32, 8.67, 8.74], [0.78, 5.24, 1.75], [7.51, 3.75, 5.04], [2.05, 0.46, 9.05], [5.91, 7.17, 0.22], [4.72, 2.71, 8.12], [0.41, 0.29, 6.33], [1.86, 8.9, 7.36], [9.18, 6.33, 2.32], [9.91, 8.12, 4.76], [2.01, 3.11, 8.75], [4.39, 0.2, 7.42], [4.85, 5.62, 8.65], [1.94, 6.02, 7.15], [10.6, 0.96, 0.66], [8.11, 9.96, 5.78], [2.06, 8.15, 9.9], [10.78, 6.41, 10.25], [3.15, 1.45, 3.3], [5.52, 9.61, 5.43]], "Sc": [[5.77, 1.13, 9.38], [8.99, 9.97, 3.87], [0.7, 4.96, 8.69], [3.95, 4.03, 9.7], [6.66, 5.71, 9.71], [1.46, 0.62, 4.56], [3.2, 6.91, 8.58], [9.85, 5.1, 0.61], [7.65, 7.41, 1.31], [0.52, 7.55, 6.56], [8.46, 8.13, 6.44], [3.19, 9.78, 10.06], [9.54, 1.34, 6.43], [9.94, 1.51, 2.53], [6.32, 2.86, 0.97]]}}, "density": {"method": "The volume that VASP's r²SCAN+rVV10 gave after the learned potential's quench.", "known_error": "It was 4% from the measured density (root mean square) in 45 oxide glasses and dense films.", "g_per_cm3": 8.31}, "thermal_conductivity": {"method": "Calculated by the harmonic theory of Allen and Feldman, in r²SCAN+rVV10 without spin, by our plane-wave PAW DFT code. That relaxed the cell's atoms again at its volume, to 0.003 eV/Å, and found its force constants by perturbation theory, at 500 eV and Γ. They were interpolated to 4×4×4 wavevectors, with the long-ranged forces of the Born charges. A mode's diffusivity sums its couplings to the others by the heat flux, and we gave that sum's delta function a Gaussian's standard deviation of 1.1 meV, which is four spacings of the lower half of the modes. The modes have Bose–Einstein statistics, and the structure is frozen at every temperature. Anharmonicity, the long free paths of sound waves, any electrons' heat and a film's interfaces are left out.", "known_error": "It usually reads low, and it failed its check on films. For about 55 bulk oxide glasses at room temperature, it gave a median 0.8 of the measured value, and 0.65 to 1.1 for eight in ten. About a quarter of those were measured as diffusivities, which we multiplied by our own heat capacities. For 19 oxide and nitride films the median was 0.8 too, but that range was 0.5 to 1.6, and it predicted the changes between one laboratory's films no better than assuming none. In–Zn and In–Ga–Zn oxides read 0.45 to 0.75, and no oxide of Hf or Zr could be checked. Other temperatures are nearly unchecked, and the cold values can be much lower still, as Si₃N₄'s was at 100 K.", "at_300_k_w_per_m_k": 0.855, "along_x_y_and_z_at_300_k_w_per_m_k": [0.863, 0.903, 0.8], "by_temperature_w_per_m_k": {"100 K": 0.401, "150 K": 0.567, "200 K": 0.696, "250 K": 0.789, "300 K": 0.855, "400 K": 0.938, "500 K": 0.983, "600 K": 1.01}}, "dielectric_response": {"method": "Perturbation theory in r²SCAN+rVV10 by our DFT code, on a shifted 2×2×2 mesh, with the ions' part from the harmonic modes at Γ. One soft mode can dominate that part in a cell.", "known_error": "These weren't themselves checked against measurements. In 356 oxide cells both constants were a median 2% above those of a method in VASP, whose static constant erred by about 25% against measured oxides. That one was 1.6 to 1.8 times too high for five of nine films with much La or Zr, and only 0.4 to 0.6 of the four highest measured constants, those of Nb₂O₅, SrTa₂O₆, LaLuO₃ and a bismuth borate.", "electronic_dielectric_constant": 6.28, "static_dielectric_constant": 28.6, "mean_born_charges_e": {"Hf": 4.86, "N": -3.4, "O": -2.78, "Sc": 3.83}}, "notes_on_the_results": {"remarks": ["1 of the 6 melts showed Bragg peaks at first, and ended amorphous only when cooled again, faster."]}, "run_times": ["r²SCAN+rVV10 relaxation, perturbation theory with a field and Allen–Feldman sums in our DFT code (103 atoms): 913 s on 16 vCPUs (AMD EPYC)."]}